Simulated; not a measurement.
{"formula": "ScPd5Zn2", "space_group": "I4/mmm", "property": "Bader charges", "method": {"name": "r²SCAN, with Bader's analysis of the density", "program": "our DFT code", "known_error": "In our tests on over 100 crystals, our DFT code's and VASP's mean charges of an element differed by 0.01 e in the median, and by about 0.3 e at most, in perchlorates, where our DFT code's match a calculation with all the electrons."}, "notes": ["A Bader charge is not an oxidation state: in a salt it's usually smaller, and in an alloy it also counts how the atoms share the space.", "Our own script averages the atoms' charges, and gives any maximum of the density on a bond between two like atoms of a non-metal or metalloid to those atoms.", "Electrons between the atoms, as in an electride, count as an atom's unless the density has a maximum there."], "values": {"mean_charges_e": {"Sc": 1.68, "Pd": -0.52, "Zn": 0.47}, "mean_basin_volumes_Å3": {"Sc": 10.1, "Pd": 17.4, "Zn": 11.0}}, "structure": {"cell": {"a": 4.063, "c": 14.408}, "sites": [["Sc", "2a", 0, 0, 0], ["Pd", "2b", 0, 0, 0.5], ["Pd", "8g", 0, 0.5, 0.1364], ["Zn", "4e", 0, 0, 0.2516]], "relaxed_in": "r²SCAN", "starting_structure": "a calculated one from the Alexandria database"}, "ground_state": {"method": "r²SCAN", "program": "our DFT code", "energy_above_hull_meV_per_atom": 7, "magnetic_order": "none"}, "run_times": {"this_property": ["Our DFT code, r²SCAN single point with Bader charges (8 atoms, 800 k-points): 25 s on 4 vCPUs (AMD EPYC)."]}}